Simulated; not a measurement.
{"material": "Pb(111) on Mo₂C(110) (ζ-Fe₂N structure)", "family": "metal films on conducting carbides and nitrides", "design": {"metal": "Pb(111)", "substrate": "Mo2C(110)"}, "interface": "Pb(111) on Mo₂C(110) (ζ-Fe₂N structure)", "metal_structure": "fcc", "model": "A clean film on a clean face, at 0 K. It is strained to a common cell with at least six of its atoms to a layer, and never to a smaller one or a multiple of that, even where the two lattices match, so it usually meets the face at many different sites. The work of adhesion is the work to part them, or twice the metal's surface energy if that is less. The contact angle follows from it by the Young–Dupré equation.", "method": "r²SCAN+rVV10 with PAW at 450 eV, in the DFT code. The learned potential PET-MAD searched for the face's reconstruction and the film's placing, and DFT relaxed the lowest that it found, with the ceramic's lower half held and the film's outer layers rigid. There is no dipole correction. Each material's crystal and surface energy, and an insulator's band edges, were calculated once beforehand, and aren't among this design's timed runs.", "check_against_measurements": {"summary": "The work of adhesion was compared with published wetting, mostly read at second hand (Samsonov 1980, Xiao 1996, Nicholas 1998, Frage 2002, and others). Nearly all is of liquid drops, whose works were divided by 0.78, the median ratio of the liquids' measured tensions to the calculated surface energies. Only six pairs on these crystals were scored, too few for a verdict. Changes between Ag, Cu, Co and Ni on TiN were 0.89 J/m² off, against 1.68 for predicting none. The one change of substrate was 2.7 J/m² off, against a single doubtful angle for Co on ZrN, so the least change is supported only for a change of metal. On TiN and TiC, Ag, Cu, Co and Sn came out 0.5 to 1.2 J/m² too high. Pairs that reacted in the laboratory or were disputed were left out, though some are allowed here, such as Co on TiC. The angle was not scored, and the height is unchecked. Those six are all on the rock salt structure. Two that were found later, Cu on Mo₂C and Ag on Ti₂SnC, were missed by 0.1 and 0.2 J/m². The second was calculated to wet fully, so its value is just twice silver's surface energy. The other structures are unchecked, as are films of Sb, Bi and compounds.", "properties": {"work of adhesion": {"bar": "missed, with an error in a change of 1.30 J/m² where at most 0.45 was allowed, on 4 independent changes where 8 were needed", "least_change_taken_as_resolved": "1.5 J/m²"}}}, "caution": "Some of these results are doubtful; see the notes after them.", "work_of_adhesion_J_per_m2": 0.93, "work_to_part_J_per_m2": 2.24, "work_to_part_before_sides_relax_J_per_m2": 2.8, "work_to_part_by_PET_MAD_J_per_m2": 1.84, "given_back_as_sides_relax_J_per_m2": {"film": 0.28, "ceramic": 0.28}, "contact_angle_degrees": 0, "metal_surface_energy_J_per_m2": 0.47, "ceramic_surface_energy_mean_of_both_faces_J_per_m2": 3.33, "first_layer_above_highest_ceramic_atom_angstrom": 1.91, "first_layer_to_nearest_ceramic_atom": {"Pb–Mo": {"least_angstrom": 2.79, "mean_angstrom": 2.91, "film_atoms": 11, "film_atoms_near_the_least": 10, "near_means_within_angstrom": 0.35}, "Pb–C": {"least_angstrom": 2.67, "mean_angstrom": 3.33, "film_atoms": 11, "film_atoms_near_the_least": 2, "near_means_within_angstrom": 0.35}}, "in_the_top_angstrom_of_a_cell_of_the_bare_face": "4 Mo and 2 C", "area_angstrom2": 119.5, "film_principal_strains": [0.0246, -0.0022], "angle_as_laid_between_film_shortest_in_plane_bond_and_face_shortest_repeat_degrees": 22.8, "k_mesh": [3, 2, 1], "crystals": ["Mo₂C is indexed in Pbcn, with a = 4.718 Å, b = 6.040 Å, c = 5.197 Å, as DFT relaxed it. It started from the Materials Project's entry mp-1552, which PET-MAD relaxed first."], "structure_relaxed_by_PET_MAD": {"cell_angstrom": [[-7.664, 5.197, 0.0], [-7.664, -10.395, 0.0], [0.0, 0.0, 31.727]], "elements": ["Mo", "Mo", "Mo", "Mo", "Mo", "Mo", "Mo", "Mo", "Mo", "Mo", "Mo", "Mo", "C", "C", "C", "C", "C", "C", "C", "C", "C", "C", "C", "C", "Mo", "Mo", "Mo", "Mo", "Mo", "Mo", "Mo", "Mo", "Mo", "Mo", "Mo", "Mo", "Mo", "Mo", "Mo", "Mo", "Mo", "Mo", "Mo", "Mo", "Mo", "Mo", "Mo", "Mo", "C", "C", "C", "C", "C", "C", "C", "C", "C", "C", "C", "C", "Mo", "Mo", "Mo", "Mo", "Mo", "Mo", "Mo", "Mo", "Mo", "Mo", "Mo", "Mo", "Mo", "Mo", "Mo", "Mo", "Mo", "Mo", "Mo", "Mo", "Mo", "Mo", "Mo", "Mo", "C", "C", "C", "C", "C", "C", "C", "C", "C", "C", "C", "C", "Mo", "Mo", "Mo", "Mo", "Mo", "Mo", "Mo", "Mo", "Mo", "Mo", "Mo", "Mo", "Pb", "Pb", "Pb", "Pb", "Pb", "Pb", "Pb", "Pb", "Pb", "Pb", "Pb", "Pb", "Pb", "Pb", "Pb", "Pb", "Pb", "Pb", "Pb", "Pb", "Pb", "Pb", "Pb", "Pb", "Pb", "Pb", "Pb", "Pb", "Pb", "Pb", "Pb", "Pb", "Pb", "Pb", "Pb", "Pb", "Pb", "Pb", "Pb", "Pb", "Pb", "Pb", "Pb", "Pb"], "positions_angstrom": [[-11.03, -2.988, 5.5], [-3.366, 2.209, 5.5], [-3.366, -2.988, 5.5], [-14.864, -4.809, 5.5], [-7.199, 0.388, 5.5], [-7.199, -4.809, 5.5], [-8.489, -2.085, 6.356], [-8.489, -7.283, 6.356], [-8.489, 3.112, 6.356], [-4.656, -5.712, 6.356], [-12.32, -5.712, 6.356], [-4.656, -0.514, 6.356], [-10.36, -1.188, 5.951], [-10.36, -6.386, 5.951], [-2.696, -1.188, 5.951], [-6.528, -6.607, 5.952], [-6.528, 3.788, 5.952], [-6.528, -1.41, 5.952], [-7.717, -3.892, 7.166], [-7.717, -9.089, 7.166], [-7.717, 1.306, 7.166], [-11.549, -3.905, 7.166], [-3.885, 1.293, 7.166], [-3.885, -3.905, 7.166], [-9.634, -4.823, 7.127], [-1.97, 0.374, 7.127], [-9.634, 0.374, 7.127], [-13.467, -2.974, 7.127], [-5.802, 2.224, 7.127], [-5.802, -2.974, 7.127], [-6.932, -5.63, 8.102], [-14.597, -5.63, 8.102], [-6.932, -0.432, 8.102], [-10.766, -2.167, 8.102], [-10.766, -7.365, 8.102], [-3.101, -2.167, 8.102], [-8.235, -2.992, 8.992], [-8.235, -8.189, 8.992], [-8.235, 2.206, 8.992], [-12.068, -4.805, 8.992], [-4.404, 0.393, 8.992], [-4.404, -4.805, 8.992], [-5.556, -7.382, 9.909], [-5.556, 3.013, 9.909], [-5.556, -2.185, 9.909], [-9.388, -0.414, 9.909], [-9.388, -5.612, 9.909], [-1.724, -0.414, 9.909], [-7.485, -6.497, 9.95], [-7.485, 3.898, 9.95], [-7.485, -1.299, 9.95], [-11.317, -1.299, 9.95], [-11.317, -6.497, 9.95], [-3.652, -1.299, 9.95], [-12.478, -3.904, 10.857], [-4.818, 1.294, 10.86], [-4.82, -3.903, 10.855], [-8.641, -3.888, 10.855], [-8.646, -9.088, 10.849], [-8.647, 1.31, 10.841], [-14.4, -4.799, 10.908], [-6.739, 0.4, 10.913], [-6.741, -4.804, 10.91], [-10.567, -3.004, 10.899], [-10.575, -8.198, 10.911], [-2.912, -3.0, 10.899], [-11.754, -0.414, 11.801], [-11.74, -5.609, 11.814], [-4.087, -0.404, 11.826], [-7.916, -2.177, 11.819], [-7.902, -7.4, 11.824], [-7.893, 2.999, 11.808], [-12.969, -3.006, 12.703], [-5.285, 2.176, 12.73], [-5.317, -2.992, 12.698], [-9.116, -4.799, 12.704], [-1.459, 0.404, 12.698], [-9.113, 0.414, 12.693], [-6.457, -5.595, 13.662], [-14.104, -5.563, 13.706], [-6.474, -0.363, 13.754], [-10.273, -2.228, 13.621], [-10.296, -7.434, 13.699], [-2.639, -2.206, 13.625], [-12.22, -1.317, 13.706], [-12.211, -6.502, 13.697], [-4.572, -1.296, 13.728], [-8.396, -1.262, 13.745], [-8.384, -6.512, 13.72], [-8.371, 3.902, 13.673], [-9.525, -3.836, 14.628], [-9.494, -9.102, 14.599], [-9.559, 1.389, 14.595], [-13.324, -3.904, 14.649], [-5.689, 1.275, 14.728], [-5.736, -3.971, 14.614], [-7.603, -3.039, 14.516], [-7.574, -8.252, 14.578], [-7.6, 2.138, 14.48], [-11.4, -4.744, 14.49], [-3.765, 0.444, 14.563], [-3.788, -4.71, 14.429], [-9.025, -0.311, 15.467], [-8.818, -5.524, 15.453], [-1.169, -0.41, 15.446], [-12.447, -2.309, 15.464], [-4.987, 2.976, 15.48], [-4.956, -2.329, 15.461], [-8.548, 2.272, 17.276], [-11.585, 0.74, 17.405], [-14.473, -1.697, 17.346], [-6.626, 5.236, 17.166], [-14.373, 4.511, 17.053], [-14.923, 1.391, 17.366], [-17.546, -2.951, 16.975], [-10.994, 4.287, 17.441], [-10.145, -2.109, 17.478], [-18.794, 0.049, 17.446], [-13.074, 7.302, 18.207], [-7.741, 2.882, 20.433], [-11.144, 2.296, 20.456], [-12.459, -0.935, 20.39], [-13.978, -4.308, 20.433], [-13.313, 5.016, 20.466], [-14.677, 1.81, 20.478], [-15.848, -1.551, 20.276], [-9.832, 5.638, 20.279], [-16.687, 4.713, 20.478], [-18.1, 1.505, 20.437], [-19.241, -1.759, 20.6], [-6.147, 4.2, 23.367], [-9.631, 3.728, 23.367], [-11.025, 0.42, 23.367], [-12.418, -2.887, 23.367], [-11.722, 6.563, 23.367], [-13.115, 3.255, 23.367], [-14.509, -0.052, 23.367], [-15.902, -3.36, 23.367], [-15.205, 6.09, 23.367], [-16.599, 2.783, 23.367], [-17.992, -0.525, 23.367], [-9.399, 1.68, 26.227], [-12.883, 1.208, 26.227], [-14.276, -2.1, 26.227], [-8.006, 4.988, 26.227], [-14.973, 4.043, 26.227], [-16.367, 0.735, 26.227], [-17.76, -2.572, 26.227], [-11.489, 4.515, 26.227], [-10.792, -1.627, 26.227], [-19.85, 0.263, 26.227], [-13.58, 7.35, 26.227]]}, "structure_relaxed_by_DFT": {"cell_angstrom": [[-7.664, 5.197, 0.0], [-7.664, -10.395, 0.0], [0.0, 0.0, 31.727]], "elements": ["Mo", "Mo", "Mo", "Mo", "Mo", "Mo", "Mo", "Mo", "Mo", "Mo", "Mo", "Mo", "C", "C", "C", "C", "C", "C", "C", "C", "C", "C", "C", "C", "Mo", "Mo", "Mo", "Mo", "Mo", "Mo", "Mo", "Mo", "Mo", "Mo", "Mo", "Mo", "Mo", "Mo", "Mo", "Mo", "Mo", "Mo", "Mo", "Mo", "Mo", "Mo", "Mo", "Mo", "C", "C", "C", "C", "C", "C", "C", "C", "C", "C", "C", "C", "Mo", "Mo", "Mo", "Mo", "Mo", "Mo", "Mo", "Mo", "Mo", "Mo", "Mo", "Mo", "Mo", "Mo", "Mo", "Mo", "Mo", "Mo", "Mo", "Mo", "Mo", "Mo", "Mo", "Mo", "C", "C", "C", "C", "C", "C", "C", "C", "C", "C", "C", "C", "Mo", "Mo", "Mo", "Mo", "Mo", "Mo", "Mo", "Mo", "Mo", "Mo", "Mo", "Mo", "Pb", "Pb", "Pb", "Pb", "Pb", "Pb", "Pb", "Pb", "Pb", "Pb", "Pb", "Pb", "Pb", "Pb", "Pb", "Pb", "Pb", "Pb", "Pb", "Pb", "Pb", "Pb", "Pb", "Pb", "Pb", "Pb", "Pb", "Pb", "Pb", "Pb", "Pb", "Pb", "Pb", "Pb", "Pb", "Pb", "Pb", "Pb", "Pb", "Pb", "Pb", "Pb", "Pb", "Pb"], "positions_angstrom": [[-11.03, -2.988, 5.5], [-3.366, 2.209, 5.5], [-3.366, -2.988, 5.5], [-14.864, -4.809, 5.5], [-7.199, 0.388, 5.5], [-7.199, -4.809, 5.5], [-8.489, -2.085, 6.356], [-8.489, -7.283, 6.356], [-8.489, 3.112, 6.356], [-4.656, -5.712, 6.356], [-12.32, -5.712, 6.356], [-4.656, -0.514, 6.356], [-10.36, -1.188, 5.951], [-10.36, -6.386, 5.951], [-2.696, -1.188, 5.951], [-6.528, -6.607, 5.952], [-6.528, 3.788, 5.952], [-6.528, -1.41, 5.952], [-7.717, -3.892, 7.166], [-7.717, -9.089, 7.166], [-7.717, 1.306, 7.166], [-11.549, -3.905, 7.166], [-3.885, 1.293, 7.166], [-3.885, -3.905, 7.166], [-9.634, -4.823, 7.127], [-1.97, 0.374, 7.127], [-9.634, 0.374, 7.127], [-13.467, -2.974, 7.127], [-5.802, 2.224, 7.127], [-5.802, -2.974, 7.127], [-6.932, -5.63, 8.102], [-14.597, -5.63, 8.102], [-6.932, -0.432, 8.102], [-10.766, -2.167, 8.102], [-10.766, -7.365, 8.102], [-3.101, -2.167, 8.102], [-8.235, -2.992, 8.992], [-8.235, -8.189, 8.992], [-8.235, 2.206, 8.992], [-12.068, -4.805, 8.992], [-4.404, 0.393, 8.992], [-4.404, -4.805, 8.992], [-5.556, -7.382, 9.909], [-5.556, 3.013, 9.909], [-5.556, -2.185, 9.909], [-9.388, -0.414, 9.909], [-9.388, -5.612, 9.909], [-1.724, -0.414, 9.909], [-7.485, -6.497, 9.95], [-7.485, 3.898, 9.95], [-7.485, -1.299, 9.95], [-11.317, -1.299, 9.95], [-11.317, -6.497, 9.95], [-3.652, -1.299, 9.95], [-12.477, -3.908, 10.864], [-4.817, 1.292, 10.872], [-4.815, -3.909, 10.867], [-8.642, -3.884, 10.867], [-8.643, -9.086, 10.856], [-8.645, 1.306, 10.855], [-14.41, -4.783, 10.886], [-6.749, 0.411, 10.901], [-6.747, -4.786, 10.897], [-10.577, -3.022, 10.888], [-10.582, -8.22, 10.88], [-2.92, -3.016, 10.891], [-11.757, -0.429, 11.804], [-11.745, -5.618, 11.802], [-4.1, -0.421, 11.818], [-7.915, -2.172, 11.813], [-7.913, -7.388, 11.812], [-7.911, 3.006, 11.802], [-13.021, -3.005, 12.697], [-5.354, 2.19, 12.715], [-5.362, -2.999, 12.703], [-9.165, -4.805, 12.703], [-1.517, 0.389, 12.684], [-9.175, 0.396, 12.698], [-6.514, -5.59, 13.612], [-14.169, -5.591, 13.639], [-6.518, -0.371, 13.695], [-10.325, -2.241, 13.59], [-10.343, -7.436, 13.614], [-2.689, -2.23, 13.578], [-12.264, -1.308, 13.703], [-12.25, -6.486, 13.671], [-4.607, -1.294, 13.715], [-8.435, -1.291, 13.728], [-8.427, -6.534, 13.707], [-8.433, 3.891, 13.67], [-9.607, -3.867, 14.607], [-9.608, -9.105, 14.548], [-9.63, 1.36, 14.579], [-13.433, -3.922, 14.595], [-5.766, 1.299, 14.686], [-5.808, -3.961, 14.605], [-7.688, -3.058, 14.54], [-7.675, -8.269, 14.61], [-7.673, 2.139, 14.495], [-11.493, -4.738, 14.531], [-3.854, 0.439, 14.585], [-3.864, -4.721, 14.502], [-8.967, -0.295, 15.448], [-8.89, -5.555, 15.43], [-1.243, -0.385, 15.415], [-12.596, -2.321, 15.425], [-4.952, 2.956, 15.441], [-5.025, -2.321, 15.432], [-8.546, 2.272, 17.268], [-11.721, 0.864, 17.433], [-14.487, -1.615, 17.345], [-6.641, 5.198, 17.059], [-14.397, 4.507, 17.143], [-15.193, 1.429, 17.37], [-17.508, -2.938, 17.028], [-11.065, 4.313, 17.422], [-10.365, -1.999, 17.3], [-18.854, 0.042, 17.432], [-13.025, 7.316, 18.142], [-7.696, 3.045, 20.345], [-11.085, 2.419, 20.386], [-12.436, -0.864, 20.344], [-13.96, -4.219, 20.244], [-13.284, 5.122, 20.436], [-14.616, 2.0, 20.378], [-15.853, -1.458, 20.274], [-9.753, 5.825, 20.215], [-16.641, 4.809, 20.357], [-18.047, 1.69, 20.264], [-19.277, -1.666, 20.527], [-6.067, 4.229, 23.201], [-9.551, 3.756, 23.201], [-10.944, 0.449, 23.201], [-12.338, -2.859, 23.201], [-11.641, 6.591, 23.201], [-13.035, 3.284, 23.201], [-14.428, -0.024, 23.201], [-15.822, -3.331, 23.201], [-15.125, 6.119, 23.201], [-16.519, 2.811, 23.201], [-17.912, -0.496, 23.201], [-9.319, 1.709, 26.062], [-12.803, 1.236, 26.062], [-14.196, -2.071, 26.062], [-7.925, 5.016, 26.062], [-14.893, 4.071, 26.062], [-16.286, 0.764, 26.062], [-17.68, -2.544, 26.062], [-11.409, 4.544, 26.062], [-10.712, -1.599, 26.062], [-19.77, 0.291, 26.062], [-13.499, 7.379, 26.062]]}, "work_of_adhesion_is_capped": "The calculated work to part is larger than the metal's own work of cohesion, so the work of adhesion is the latter. The work to part is the interface's, and a margin of under about 0.1 J/m² doesn't settle which would break first.", "notes_on_the_results": {"warnings": ["The first layer's atoms have moved sideways against one another by 0.6 Å in rms, so that layer has turned or rearranged under the rest of the film, and the results are for that structure. In PET-MAD this placing takes 1.84 J/m² to part, against a median of 1.84 for all 16."]}, "run_times": ["search of a film's placings with PET-MAD (152 atoms): 132 s on 16 vCPUs (AMD EPYC).", "r²SCAN+rVV10 relaxation of a slab, 5 runs (44 to 152 atoms): 28 to 528 s each on 16 vCPUs (AMD EPYC)."]}